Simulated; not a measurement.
{"formula": "Na3SbS4", "space_group": "P-42_1c", "property": "relaxed structure and ground state", "method": {"name": "PBE0", "program": "dft", "in_general": "The crystal is relaxed with density functional theory in a plane-wave PAW code, using PBE0, a hybrid functional with a quarter of exact exchange, with spin. DFT starts from a learned potential's guess (PET-MAD or PET-OMat) where that lies near the starting structure, and from the starting structure too where the guess goes far. A few collinear magnetic orders are tried wherever a moment survives, and the relaxation keeps the starting symmetry unless such an order lowers it. All this is at 0 K, for perfectly ordered crystals, without zero-point energy, spin–orbit coupling, a Hubbard U or long-range dispersion forces. Here r²SCAN relaxes each crystal first and searches its magnetic orders. PBE0 then relaxes it again on a coarser k-mesh, and its energy is corrected to the usual mesh by the change that r²SCAN shows between the two. In HSE06, where we tested it, that leaves an error of about 2 meV per atom in an insulator, and up to 20 in a metal. Where both functionals give a crystal no moments and a gap of over 0.15 eV, and r²SCAN shows that the coarser mesh displaces its structure, that is corrected in the same way.", "caveats": ["PBE0 is meant for wide gaps. In our tests, those that it put under 5 eV were 0.5 eV too wide on average, though ZnO's and AgCl's were a little too narrow."]}, "values": {"volume_Å3_per_atom": 23.6, "density_g_per_cm3": 2.81, "formation_energy_eV_per_atom": -0.876, "band_gap_eV": 3.88, "least_direct_gap_eV": 3.88, "magnetic_order": "none"}, "structure": {"cell": {"a": 7.172, "c": 7.34}, "sites": [["Na", "2a", 0, 0, 0], ["Na", "4d", 0, 0.5, 0.0805], ["Sb", "2b", 0, 0, 0.5], ["S", "8e", 0.1693, 0.2074, 0.3197]], "relaxed_in": "PBE0", "starting_structure": "a measured one from the Crystallography Open Database", "before_relaxation": {"space_group": "P-42_1c", "cell": {"a": 7.165, "c": 7.29}, "sites": [["Na", "2a", 0, 0, 0], ["Na", "4d", 0, 0.5, 0.0601], ["Sb", "2b", 0, 0, 0.5], ["S", "8e", 0.1724, 0.2056, 0.3171]]}}, "measured": ["Measured at an unlisted temperature: a = 7.165 Å and c = 7.290 Å (Gamo et al., ACS Applied Energy Materials, 2021; COD 4518779). The relaxed volume is 0.9% larger. In the measured cell, the relaxed fractional coordinates put every atom within 0.15 Å of its measured place."], "notes_on_the_results": {"notes": ["Relaxed Na₃SbS₄: space group P-42_1c, 16 atoms in the primitive cell, 23.60 Å³ per atom, 2.81 g/cm³", "Neighbours: Na1 has 8 S (4 at 3.03 and 4 at 3.43 Å) [NaS₈ triangular dodecahedron]. Na2 has 6 S (2 at 2.89, 2 at 2.99 and 2 at 3.09 Å). Sb has 4 S at 2.33 Å [SbS₄ tetrahedron]. S has 1 Sb at 2.33 Å and 5 Na at 2.89 to 3.43 Å. The shortest Na–Na distance is 3.63 Å and Na–Sb 3.63 Å.", "Formation energy: −0.876 eV per atom, from bcc Na (space group Im-3m), rhombohedral Sb (space group R-3m) and orthorhombic S₈ (space group Fddd).", "Magnetism: no moments.", "r²SCAN had relaxed the crystal to 23.34 Å³ per atom.", "Band gap (PBE0): 3.88 eV, direct, at Γ. On this structure r²SCAN's gap is 2.53 eV, and direct. PBE0 is meant for wide gaps. In our tests, those that it put under 5 eV were 0.5 eV too wide on average, though ZnO's and AgCl's were a little too narrow."]}, "run_times": {"this_calculation": ["r²SCAN single point, 4 runs (16 atoms): from 8 s (3×3×3 k-mesh) to 15 s (96 k-points) on 4 vCPUs (AMD EPYC), summing to 49 s.", "r²SCAN relaxation (16 atoms, 36 k-points, 5 steps): 73 s on 4 vCPUs (AMD EPYC 7R43).", "PBE0 relaxation (16 atoms, 3×3×3 k-mesh, 6 steps): 72 s on 16 vCPUs (Intel Xeon).", "r²SCAN single point with band energies, 2 runs (16 atoms, 36 k-points): 8 s (bands at 3 k-points) and 20 s (bands at 24 k-points) on 4 vCPUs (AMD EPYC).", "PBE0 single point with band energies (16 atoms, 32 k-points, bands at 1 k-point): 41 s on 16 vCPUs (AMD EPYC).", "Together these used 40 vCPU-minutes."]}}